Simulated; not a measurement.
{"formula": "Sc14HfIn", "space_group": "P4/mmm", "property": "altermagnetism and spin splitting", "method": {"name": "r²SCAN", "program": "dft", "known_error": "Its classing of a given order agreed with a second analysis for all 137 antiferromagnets in our tests, so it is as sure as the calculated order and structure."}, "notes": ["The values leave out spin–orbit coupling.", "The remaining notes are on the crystal's structure and ground state.", "r²SCAN can give a metal moments that are too large, or that the real one lacks, and can choose the wrong order."], "structure": {"cell": {"a": 6.499, "c": 9.269}, "sites": [["Sc", "1a", 0, 0, 0], ["Sc", "1c", 0.5, 0.5, 0], ["Sc", "2e", 0, 0.5, 0.5], ["Sc", "2f", 0, 0.5, 0], ["Sc", "8r", 0.2451, 0.2451, 0.2557], ["Hf", "1b", 0, 0, 0.5], ["In", "1d", 0.5, 0.5, 0.5]], "relaxed_in": "r²SCAN", "starting_structure": "a calculated one from the Alexandria database"}, "values": {"is_altermagnet": false, "largest_spin_moment_within_a_sphere_μB": 0.75}, "ground_state": {"method": "r²SCAN", "program": "dft", "energy_above_hull_meV_per_atom": 92, "magnetic_order": "antiferromagnetic"}, "notes_on_the_results": {"notes": ["In the calculated order, spins are opposed in all of the Sc1–Sc1 pairs at 6.50 Å and in none at 9.19 Å. An element's sites are numbered as they come in the structure. The real crystal's pattern can be another.", "It isn't an altermagnet, since a translation takes one spin's atoms to the other's, which makes the two spins' bands the same at every k-point. None of the orders that were searched is one."]}}